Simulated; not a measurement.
{"material": "amorphous Ge₄₄Se₃₆S₂₀", "family": "infrared chalcogenide glasses", "design": {"base": "Ge", "second": "S", "second_percent": 20, "third": "Se", "third_percent": 36, "fourth": null, "fourth_percent": 0}, "nominal_atomic_percent": {"Ge": 44.0, "S": 20.0, "Se": 36.0}, "method": "One cell of this glass, which learned potentials quenched from the melt and DFT then relaxed. One cell's values scatter about the glass's. The melts were cooled under a load, which was chosen to bring six trial glasses near their measured densities. So fast a quench leaves more disorder than a real glass has, and the composition may really crystallise or unmix. VASP then calculated the cells in r²SCAN+rVV10 at one k-point, without spin. A cell counts as relaxed if no force is over 0.15 eV/Å. A learned potential proposes how the ions follow a strain or a field, and directions in which it slides are pinned. That can leave one cell's modulus a fifth too high. The moduli are Voigt's averages, an upper bound. Neighbours are counted within 0.4 Å of the sum of their covalent radii but not across four-membered rings, and their means are over the atoms. The mean bond length averages each kind of bond's median. The formation energy is from the elements' crystals and molecules, whose runs had their own cutoff and k-meshes, with no correction. The electrons' responses are plain r²SCAN's. The spectrum is of independent electrons on a finer mesh, with the empty bands raised by HSE06's shift. Tauc's line is fitted where α is 100,000 to 400,000 per cm. The index is at 1550 nm, from that spectrum alone. The index leaves out the defects' absorption, below the Tauc gap or under 0.25 eV in r²SCAN. A nearly gapless cell's index can be a fifth from the others'.", "check_against_measurements": {"summary": "Against measurements on chalcogenide films and glasses, this method's mean error, and its root-mean-square error in a change, were: density 3% low and 4% (32 cases, and 1 with no value); Young's modulus 14% low and 20% (32 cases); index 7% high and 11% (18 cases); dielectric constant κ 4% high and 24% (8 cases, and 2 with no value); Tauc gap 22% low and 29% (27 cases). Over amorphous materials of all sorts, they were 1% high and 2% for 50 bond lengths, and 1% high and 13% for 53 coordination numbers. Between like materials the Tauc gap did no better than predicting no change. There were too few cases to judge dielectric constant κ. No formation energy or thermal conductivity was compared.", "properties": {"density": {"bar": "met", "least_change_taken_as_resolved": "10%"}, "Young's modulus": {"bar": "missed, with an error in a change of 20%, against a bar of 13% and 44% for predicting no change", "least_change_taken_as_resolved": "22%"}, "refractive index": {"bar": "missed, with an error in a change of 11%, against a bar of 3.5% and 22% for predicting no change", "least_change_taken_as_resolved": "13%"}, "mean bond length": {"bar": "missed, with an error in a change of 2.7% among films, against a bar of 2% and 22% for predicting no change", "least_change_taken_as_resolved": "4%"}, "mean coordination number": {"bar": "missed, with an error in a change of 13% (15% among films), against a bar of 10% and 69% for predicting no change", "least_change_taken_as_resolved": "17%"}}, "failed": {"Tauc gap, between like materials": "an error in a change of 29%, against a bar of 9% and 24% for predicting no change"}}, "atoms_in_the_cell": {"Ge": 44, "S": 20, "Se": 36}, "density_g_per_cm3": 4.168, "youngs_modulus_gpa": 24.706, "mean_coordination": 2.86, "mean_bond_length_angstrom": 2.408, "formation_energy_ev_per_atom": -0.177, "bulk_modulus_gpa": 17.894, "shear_modulus_gpa": 9.728, "failures": [], "structure_from_the_learned_potential": {"cubic_cell_side_angstrom": 13.8, "positions_angstrom": {"Ge": [[3.187, 12.913, 7.803], [1.7, 8.21, 8.606], [5.406, 1.003, 13.41], [11.782, 13.308, 0.985], [1.969, 12.15, 9.983], [11.104, 2.033, 7.457], [4.282, 3.168, 12.314], [11.042, 9.187, 12.436], [7.702, 0.142, 3.154], [10.778, 1.988, 11.886], [8.805, 7.087, 5.873], [7.889, 7.962, 8.093], [2.62, 1.235, 6.655], [8.33, 7.49, 13.731], [4.262, 12.058, 2.196], [7.634, 1.353, 7.064], [8.754, 9.737, 11.299], [11.881, 8.754, 8.153], [9.288, 12.337, 7.026], [6.791, 8.193, 11.828], [2.609, 12.983, 12.927], [0.295, 12.057, 6.871], [10.54, 4.587, 0.555], [11.521, 6.071, 4.966], [2.571, 5.77, 0.528], [3.176, 6.528, 3.867], [5.917, 11.107, 12.585], [12.769, 11.424, 3.641], [5.257, 1.428, 4.559], [0.532, 1.896, 8.912], [8.457, 1.657, 0.472], [5.677, 8.974, 7.704], [6.452, 6.884, 2.876], [0.313, 4.517, 3.022], [12.572, 6.31, 10.557], [3.762, 7.54, 7.174], [12.139, 1.857, 1.61], [7.297, 10.163, 2.474], [2.267, 5.77, 11.029], [13.175, 5.667, 6.909], [0.761, 11.127, 1.302], [5.49, 5.452, 9.458], [9.141, 0.782, 10.129], [5.471, 12.013, 7.797]], "S": [[4.986, 5.295, 3.497], [2.394, 7.41, 2.002], [1.56, 3.933, 1.277], [7.915, 11.782, 11.635], [3.586, 8.311, 5.041], [7.364, 13.28, 8.39], [7.099, 7.95, 4.73], [12.286, 11.302, 5.808], [5.857, 13.108, 4.388], [9.054, 3.354, 12.682], [4.155, 6.873, 10.553], [10.631, 8.177, 5.164], [13.791, 11.423, 8.906], [6.327, 11.955, 1.006], [4.739, 13.108, 11.828], [0.991, 6.001, 9.227], [6.143, 10.607, 6.213], [5.69, 8.588, 1.699], [5.664, 2.213, 6.648], [2.189, 3.626, 11.517]], "Se": [[10.007, 2.571, 2.319], [0.16, 8.055, 6.673], [12.401, 3.172, 9.295], [2.312, 3.167, 7.977], [5.036, 5.454, 7.142], [11.174, 6.346, 8.436], [8.029, 5.686, 1.528], [2.418, 11.454, 6.065], [8.833, 2.809, 8.529], [9.115, 0.661, 5.38], [3.533, 0.489, 1.181], [5.752, 3.323, 10.377], [10.707, 12.209, 2.785], [9.385, 4.899, 5.206], [5.155, 10.424, 9.535], [10.356, 6.767, 12.54], [0.151, 0.714, 6.678], [10.034, 13.685, 13.224], [13.134, 11.964, 13.38], [4.748, 5.121, 13.701], [2.813, 10.652, 0.235], [13.387, 2.331, 3.58], [0.744, 12.866, 2.959], [13.521, 9.438, 2.608], [1.307, 7.022, 12.749], [1.002, 0.518, 10.741], [1.618, 5.072, 4.924], [6.613, 2.404, 2.959], [12.819, 8.79, 10.599], [7.693, 6.425, 9.964], [9.198, 9.787, 8.859], [10.864, 13.529, 8.651], [12.314, 6.0, 2.608], [2.948, 1.701, 4.353], [12.604, 2.989, 13.324], [9.233, 9.339, 1.111]]}}, "structure_relaxed_by_dft": {"cubic_cell_side_angstrom": 13.858, "positions_angstrom": {"Ge": [[3.228, 12.989, 7.828], [1.574, 8.218, 8.583], [5.467, 1.109, 13.462], [12.044, 13.463, 0.873], [1.959, 12.257, 9.991], [11.104, 1.906, 7.468], [4.254, 3.187, 12.334], [11.197, 9.084, 12.674], [7.71, 13.834, 3.127], [10.715, 2.227, 12.013], [8.787, 7.126, 5.941], [7.865, 7.964, 8.184], [2.664, 1.255, 6.66], [8.301, 7.501, 13.835], [4.344, 12.105, 2.172], [7.664, 1.245, 7.089], [8.874, 9.653, 11.55], [11.857, 8.83, 8.071], [9.211, 12.205, 7.358], [6.727, 8.248, 11.977], [2.758, 13.076, 12.87], [0.351, 12.07, 6.853], [10.452, 4.685, 0.633], [11.51, 6.128, 4.917], [2.576, 5.808, 0.497], [3.156, 6.603, 3.873], [6.09, 11.228, 12.67], [12.964, 11.56, 3.56], [5.293, 1.392, 4.506], [0.513, 1.884, 8.89], [8.546, 1.441, 0.493], [5.648, 8.973, 7.77], [6.43, 6.984, 2.939], [0.296, 4.579, 3.003], [12.562, 6.316, 10.529], [3.707, 7.532, 7.213], [12.21, 1.955, 1.609], [7.404, 10.227, 2.516], [2.2, 5.775, 11.035], [13.123, 5.633, 6.856], [0.931, 11.207, 1.206], [5.484, 5.448, 9.488], [9.181, 0.965, 10.264], [5.48, 12.021, 7.966]], "S": [[4.972, 5.363, 3.524], [2.442, 7.474, 1.959], [1.598, 3.963, 1.308], [8.136, 11.792, 11.819], [3.559, 8.376, 5.077], [7.313, 13.348, 8.582], [7.075, 8.04, 4.807], [12.416, 11.382, 5.722], [5.788, 13.1, 4.387], [8.874, 3.326, 12.917], [4.087, 6.863, 10.527], [10.609, 8.233, 5.214], [0.028, 11.433, 8.898], [6.455, 12.096, 1.053], [4.928, 13.248, 11.858], [0.915, 5.988, 9.233], [6.18, 10.67, 6.344], [5.71, 8.714, 1.753], [5.743, 2.186, 6.592], [2.137, 3.636, 11.565]], "Se": [[10.028, 2.372, 2.362], [0.078, 8.012, 6.603], [12.41, 3.12, 9.254], [2.317, 3.169, 8.003], [5.13, 5.497, 7.147], [11.176, 6.384, 8.39], [7.976, 5.73, 1.646], [2.49, 11.528, 6.052], [8.868, 2.805, 8.48], [9.099, 0.396, 5.472], [3.601, 0.491, 1.15], [5.711, 3.292, 10.378], [10.913, 12.34, 2.65], [9.364, 4.949, 5.217], [5.133, 10.395, 9.658], [10.31, 6.646, 12.65], [0.208, 0.682, 6.666], [10.323, 13.792, 13.106], [13.353, 12.05, 13.349], [4.757, 5.147, 13.71], [2.952, 10.71, 0.089], [13.405, 2.414, 3.625], [0.899, 12.984, 2.848], [13.761, 9.548, 2.574], [1.266, 7.033, 12.783], [0.991, 0.568, 10.748], [1.574, 5.158, 4.915], [6.661, 2.287, 2.867], [12.778, 8.783, 10.576], [7.649, 6.46, 10.098], [9.215, 9.732, 9.065], [10.827, 13.558, 8.893], [12.327, 6.032, 2.53], [2.998, 1.81, 4.379], [12.55, 3.27, 13.444], [9.314, 9.317, 1.175]]}}, "run_times": ["melt and quench on a learned NEP in LAMMPS, and an anneal on PET-MAD-S 1.6, 6 runs (100 atoms): 1,146 to 1,172 s each on 4 vCPUs (AMD EPYC).", "r²SCAN+rVV10 relaxation in VASP, 6 runs (100 atoms): 432 to 1,679 s each on 16 vCPUs (AMD EPYC, Intel Xeon).", "r²SCAN response to a field in VASP, 4 runs (100 atoms): 1,576 to 3,442 s each on 16 vCPUs (AMD EPYC).", "r²SCAN+rVV10 force constants in VASP, 4 runs (100 atoms): 502 to 668 s each on 16 vCPUs (AMD EPYC, Intel Xeon).", "r²SCAN+rVV10 elastic constants in VASP, 6 runs (100 atoms): 897 to 1,241 s each on 16 vCPUs (AMD EPYC).", "HSE06 levels in VASP, 4 runs (100 atoms): 151 to 250 s each on 16 vCPUs (AMD EPYC, Intel Xeon).", "r²SCAN optical spectrum in VASP, 4 runs (100 atoms): 478 to 1,024 s each on 16 vCPUs (AMD EPYC)."]}